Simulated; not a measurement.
{"formula": "MnPtF6", "space_group": "R-3", "property": "magnetocrystalline anisotropy and orbital moments", "method": {"name": "r²SCAN with spin–orbit coupling, in the projected form, by second variation", "program": "dft", "known_error": "On insulators with first-row d³ or high-spin d⁵ ions in our tests, it missed the measured anisotropy by up to 0.35 meV per magnetic atom. On eight of those in the DFT code, second variation missed by up to 0.13 meV, which was half of that crystal's measured value, and gave the wrong sign for one with a tiny anisotropy. r²SCAN has no unique form for spins that can tilt. On 60 random magnets with small cells, in the DFT code but with older PAW data and coarser k-meshes, the spin–orbit part in its multicollinear form, which we trust less, differed from the projected form's by a median of 21%, and had the other sign for 6. In the projected form, second variation came within 10% of self-consistent runs for 56 of the 58 of those that had both."}, "notes": ["Spin–orbit coupling is added to the collinear state by second variation. In r²SCAN the spin moments within atomic spheres are Mn ±4.16 μB. This calculation leaves out the U, so its moments and gap differ from the ground state's. Without spin–orbit coupling, and on a rough k-mesh, the gap is about 1.8 eV.", "With so heavy an element, second variation can be a third off a self-consistent result.", "The anisotropy is for 0 K, and includes the dipolar energy. We haven't tested the orbital moments against measurements.", "The remaining notes are on the crystal's structure and ground state.", "In our tests on five chlorides and bromides, the gap in r²SCAN with a U was up to 1.5 eV too narrow. We have tested no fluoride, whose gap may be several eV too narrow.", "r²SCAN+U can choose the wrong magnetic order, or give one to a crystal that really has none."], "structure": {"cell": {"a": 5.079, "c": 14.205}, "sites": [["Mn", "3a", 0, 0, 0], ["Pt", "3b", 0, 0, 0.5], ["F", "18f", 0.0152, 0.3637, 0.2472]], "relaxed_in": "r²SCAN+U (U = 1.7 eV on Mn)", "starting_structure": "a measured one from the Crystallography Open Database"}, "values": {"anisotropy_constant_MJ_per_m3": 0.073, "anisotropy_energy_meV_per_magnetic_atom": 0.048, "easy_axis": "[−0.13 0.26 1]", "hard_axis": "[1 0.59 0.01]", "direction_is_clear_of_the_known_error": false, "orbital_moments_μB": {"spins along [−0.13 0.26 1]": {"Mn": -0.004}, "spins along [−0.13 1 −0.05]": {"Mn": -0.003}}}, "ground_state": {"method": "r²SCAN+U", "program": "dft", "energy_above_hull_meV_per_atom": 0, "magnetic_order": "antiferromagnetic"}, "notes_on_the_results": {"notes": ["In the calculated order, spins are opposed in 2/3 of the Mn–Mn pairs at 5.08 Å and in 1/3 at 5.57 Å. The real crystal's pattern can be another.", "The easiest direction comes out as [−0.13 0.26 1]. Spins along [−0.13 1 −0.05] cost 0.048 meV per magnetic atom more, and along [1 0.59 0.01], the hardest, 0.107. The barrier between the first two is K = 0.073 MJ/m³, to within about 0.001 from the k-points and their smearing. K is less than semilocal functionals usually miss by in an insulator, so which direction is easier isn't settled. The order has less symmetry than the crystal, and this is for the domain whose spins are reversed by the shortest step along [110] and kept by that along b.", "In meV per magnetic atom, the energy along [−0.13 1 −0.05] less that along [−0.13 0.26 1] is made of +0.053 from spin–orbit coupling in second variation and −0.005 from the dipolar fields between the atoms (without a sample's shape). Half the change in each element's spin–orbit energy is Mn +0.025, Pt +0.021, F −0.006. That splits what two elements cause together equally between them, and would add up to the first part if second order were exact.", "Orbital moments are means over a site's atoms, projected on orthogonalised (Löwdin) atomic orbitals, in second variation, and positive where parallel to the atom's spin.", "The dipolar part is summed over the spin density of the run without spin–orbit coupling. It leaves out each atom's field on itself, taking an atom to be all the points that lie nearest to it. With touching spheres as the atoms, it would be −0.006 meV per magnetic atom, in place of −0.005.", "In its projected form, r²SCAN sees the spin density only along the direction that is being tested, so a tilt of the spins away from that direction has no exchange field.", "By the DFT code's own check, second variation's spin–orbit part may be off even in sign, through terms of higher order in the coupling or too coarse a k-mesh.", "The finest k-mesh has 480 points, with a smearing of 0.05 eV. The directions are compared by their free energies at that smearing. The PAW data and the cutoff, of 627 eV, are the defaults of the DFT code."]}, "run_times": {"this_property": ["r²SCAN single point (16 atoms, 60 k-points, spin-polarised): 38 s on 4 vCPUs (Intel Xeon).", "NumPy and SciPy, dipolar sum over the spin density: 14 s on 4 vCPUs (Intel Xeon).", "r²SCAN single point with force-theorem magnetic anisotropy, continued from the converged state (16 atoms, 60 k-points, 480-point k-mesh for the non-self-consistent bands, spin-polarised): 4.5 min on 4 vCPUs (Intel Xeon).", "Together these used 22 vCPU-minutes."]}}